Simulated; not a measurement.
{"molecule": "SiMe3(CH2Ph)", "what": "The cross section and rate for the ionisation of (benzyl)trimethylsilane by electrons, with its polarisability, in the gas", "formula": "C10H16Si", "ligands": {"Me": "methyl", "CH2Ph": "benzyl"}, "about": "Each species is calculated as one molecule in vacuum, in its lowest form found. Molecules are chosen to fill series, and some have never been made.", "series": ["The ions of MMe3(CH2Ph), in the gas", "The ions of Si(CH2Ph)X3, in the gas", "The ions of SiMe3X, in the gas"], "method": {"structure": "The lowest form found of the neutral, a singlet, from starts that the learned potential OrbMol-v2 proposed. It was relaxed in ωB97X-D3(BJ), in PySCF.", "cross_section": "The binary-encounter-Bethe (BEB) model of Kim and Rudd (Phys. Rev. A 50, 3954), a formula with no fitted constant, on the binding and kinetic energies of Hartree–Fock orbitals from PySCF 2.15.1. Those are in def2-TZVP. The level with the largest share (98%) of the orbital that ωB97X-D3(BJ)'s ion lacks is moved to ωB97M-V's vertical ionisation energy, as is any that lies above that, and the others keep Hartree–Fock's energies, which are often too deep. The rates depend strongly on those levels, so they're rougher than the peak. It's the total over all the ions that a collision gives, but leaves out excitation followed by autoionisation. Orbitals of like energies are listed together. Atoms beyond Ne have that basis uncontracted, and SBKJC core potentials, after Huo and Kim (Chem. Phys. Lett. 319, 576). Ionisation from those cores is left out.", "on_G₀W₀'s_levels": "The same sum, on ωB97X-D3(BJ)'s orbitals in that basis, with their binding energies from PySCF's G₀W₀ (density-fitted, by analytic continuation), and with no level moved. Each estimates a band of the photoelectron spectrum, without spin–orbit coupling, though beyond about 20 eV a real band often breaks up into satellites. Levels that DFT puts deeper than 40 eV only keep DFT's energies, and are marked so. A level's make-up is Löwdin's, in the free atoms' orbitals.", "dipole_and_polarisability": "ωB97M-V without its VV10 term, in PySCF, with all electrons in x2c-TZVPPall and diffuse functions. The polarisability is the electronic part alone, from the dipole in small static fields."}, "checks_against_measurements": ["On 13 measured peak cross sections of main-group molecules (etchants, CO2 and halides of Si, Ga, Ge and Sn), BEB on Hartree–Fock's levels is off by a mean of 1.54 Å² (20.6%), and it misses the limits that were set beforehand (20% in values, 50% in their differences, and 85% of those with the right sign). Its mean signed error is -9.8%, and its largest is 3.71 Å². Its differences between related molecules are 38% off, and 10 of the 11 that are clearly not zero have the right sign. On those 13, BEB on G₀W₀'s levels is off by 22.7%, and misses the limits too. On 7 more (alcohols, oxides of nitrogen and C2H2), which are too few to judge, the two are off by 12.5% and 20.6%, or 16.1% and 19.5% with a rough value for SiMe4.", "The rates, and the cross sections away from the peak, aren't checked.", "On 240 measured photoelectron bands up to 20 eV, of 50 small closed-shell molecules with no metal (matched in order), G₀W₀ is off by a mean of 0.24 eV (1.6%) and at most 1.0 eV, which passes the limit of 3% that was set beforehand. On 58 measured first bands of closed shells, many with heavy atoms, G₀W₀ is off by a mean of 0.15 eV (1.3%) and at most 0.5 eV, which passes the limit of 3% that was set beforehand. Radicals' aren't checked.", "On 16 measured polarisabilities (of hydrides, halides, three metallocenes and OsO4), ωB97M-V is off by a mean of 0.31 Å³ (3.6%), which passes the limit of 6% that was set beforehand, as do its trends. It had no case like this one, so this counts as unchecked."], "vertical_ionisation_energy_eV": {"ωB97M-V": 8.34, "PBE0-D3(BJ)": 8.19, "r²SCAN-D4": 8.09, "B2GP-PLYP-D3(BJ)": 8.39}, "Hartree–Fock_orbitals_[binding_eV,kinetic_eV,electrons]": [[8.5, 29.5, 2, "moved to the ionisation energy"], [9.1, 28.0, 2], [11.7, 29.1, 6], [13.2, 35.8, 4], [13.7, 27.8, 2], [14.4, 27.4, 6], [14.7, 27.3, 2], [15.2, 25.3, 4], [15.5, 26.6, 4], [15.8, 32.1, 2], [17.0, 25.7, 2], [17.1, 29.2, 2], [17.2, 35.7, 2], [18.7, 26.4, 2], [21.5, 38.1, 2], [22.3, 38.2, 2], [24.9, 37.5, 2], [25.0, 33.1, 4], [26.3, 29.6, 2], [27.4, 42.0, 2], [28.3, 38.9, 2], [31.2, 38.9, 2], [305.3, 435.9, 20]], "BEB_cross_section_Å²": {"10 eV": 0.535, "12 eV": 1.42, "15 eV": 3.72, "20 eV": 9.61, "30 eV": 18.3, "50 eV": 25.4, "70 eV": 26.9, "100 eV": 26.0, "200 eV": 20.4, "500 eV": 11.9, "1000 eV": 7.15}, "its_peak": {"eV": 72, "Å²": 26.9}, "BEB_rate_coefficient_for_Maxwellian_electrons_m³_per_s": {"kT = 2 eV": {"value": 8.2e-16, "with_the_methods'_highest_and_lowest_ionisation_energies": [8e-16, 8.9e-16]}, "kT = 3 eV": {"value": 5.8e-15, "with_the_methods'_highest_and_lowest_ionisation_energies": [5.8e-15, 6.1e-15]}, "kT = 5 eV": {"value": 3.6e-14, "with_the_methods'_highest_and_lowest_ionisation_energies": [3.6e-14, 3.7e-14]}, "kT = 10 eV": {"value": 1.8e-13, "with_the_methods'_highest_and_lowest_ionisation_energies": [1.8e-13, 1.9e-13]}}, "on_G₀W₀'s_levels": {"G₀W₀_levels_[binding_eV,kinetic_eV,electrons,make-up]": [[8.5, 31.5, 2, "91% C 2p"], [9.1, 30.1, 2, "98% C 2p"], [10.8, 30.2, 6, "73% C 2p"], [12.0, 37.4, 4, "73% C 2p, 25% H 1s"], [12.6, 26.6, 2, "86% C 2p"], [13.4, 28.6, 4, "60% C 2p, 38% H 1s"], [13.7, 28.2, 4, "62% C 2p, 34% H 1s"], [14.2, 27.1, 6, "65% C 2p, 29% H 1s"], [14.3, 32.6, 2, "72% C 2p, 24% H 1s"], [14.5, 23.9, 2, "65% C 2p, 25% H 1s"], [15.4, 34.6, 4, "65% C 2p, 22% H 1s"], [15.6, 22.0, 2, "61% C 2p"], [16.9, 26.9, 2, "62% C 2p, 26% H 1s"], [18.9, 38.5, 2, "51% C 2p, 28% C 2s"], [19.5, 38.7, 2, "52% C 2p, 29% C 2s"], [21.5, 38.7, 2, "48% C 2s, 25% C 2p"], [22.0, 33.8, 4, "51% C 2s, 36% H 1s"], [22.9, 30.1, 2, "49% C 2s, 29% H 1s"], [23.3, 42.8, 2, "59% C 2s, 27% C 2p"], [24.0, 38.9, 2, "59% C 2s, 24% C 2p"], [26.3, 39.4, 2, "73% C 2s"], [279.3, 435.4, 20, "99% C 1s", "DFT's"]], "BEB_cross_section_Å²": {"10 eV": 0.474, "12 eV": 1.62, "15 eV": 4.85, "20 eV": 11.9, "30 eV": 21.7, "50 eV": 29.2, "70 eV": 30.5, "100 eV": 29.2, "200 eV": 22.7, "500 eV": 13.1, "1000 eV": 7.87}, "its_peak": {"eV": 70, "Å²": 30.5}, "BEB_rate_coefficient_for_Maxwellian_electrons_m³_per_s": {"kT = 2 eV": 9.4e-16, "kT = 3 eV": 7e-15, "kT = 5 eV": 4.4e-14, "kT = 10 eV": 2.2e-13}, "agreement": "Its first level, at 8.47 eV, is 2% above ωB97M-V's vertical ionisation energy. Its peak is 13% above that on Hartree–Fock's levels, and its rate at kT = 3 eV is 20% above theirs."}, "in_ωB97M-V": {"dipole_moment_D": 0.62, "mean_polarisability_Å³": 21.6}, "atoms_in_ωB97X-D3(BJ)_Å": "Si 0.000 0.000 0.000; C -1.552 -0.201 1.027; H -1.590 -1.203 1.483; H -2.453 -0.074 0.408; H -1.592 0.541 1.841; C 1.517 -0.219 1.079; H 1.534 0.520 1.896; H 2.442 -0.097 0.494; H 1.537 -1.223 1.534; C 0.010 -1.262 -1.383; H 0.003 -2.286 -0.976; H -0.876 -1.146 -2.027; H 0.906 -1.156 -2.015; C -2.346 2.510 -1.099; C -3.469 2.695 -1.907; C -3.421 2.371 -3.264; C -2.237 1.862 -3.803; C -1.117 1.678 -2.992; C -1.151 1.997 -1.626; C 0.039 1.739 -0.740; H -2.394 2.769 -0.037; H -4.388 3.100 -1.473; H -4.299 2.517 -3.899; H -2.184 1.608 -4.866; H -0.194 1.279 -3.425; H 0.072 2.465 0.089; H 0.978 1.851 -1.307", "run_times": ["ωB97X-D3(BJ) relaxations of a neutral species, with its vibrations, and its single points in four functionals and with spin–orbit coupling, and its ions at that structure, its Hartree–Fock orbitals and its dipole in small fields, in PySCF (27 atoms): 741 s on 16 vCPUs (AMD EPYC).", "ωB97X-D3(BJ) single points of a neutral and its cation, with the neutral's Hartree–Fock orbitals and G0W0 levels, in PySCF (27 atoms): 219 s on 16 vCPUs (Intel Xeon)."]}